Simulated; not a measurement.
{"formula": "Ba2PdZn4Ga3", "space_group": "P-4m2", "property": "Bader charges", "method": {"name": "r²SCAN, with Bader's analysis of the density", "program": "our DFT code", "known_error": "In our tests on over 100 crystals, our DFT code's and VASP's mean charges of an element differed by 0.01 e in the median, and by about 0.3 e at most, in perchlorates, where our DFT code's match a calculation with all the electrons."}, "notes": ["Sites are numbered by element in the order of the structure's list, and are given only where an element's atoms differ by 0.05 e or more.", "A Bader charge is not an oxidation state: in a salt it's usually smaller, and in an alloy it also counts how the atoms share the space.", "Our own script averages the atoms' charges, and gives any maximum of the density on a bond between two like atoms of a non-metal or metalloid to those atoms.", "Electrons between the atoms, as in an electride, count as an atom's unless the density has a maximum there."], "values": {"mean_charges_e": {"Ba": 1.23, "Pd": -0.7, "Zn": -0.14, "Ga": -0.4}, "charges_of_unlike_sites_e": {"Ga1": -0.23, "Ga2": -0.49}, "mean_basin_volumes_Å3": {"Ba": 25.9, "Pd": 23.1, "Zn": 18.8, "Ga": 22.3}}, "structure": {"cell": {"a": 4.484, "c": 10.793}, "sites": [["Ba", "2g", 0, 0.5, 0.2471], ["Pd", "1a", 0, 0, 0], ["Zn", "1c", 0.5, 0.5, 0.5], ["Zn", "1d", 0, 0, 0.5], ["Zn", "2g", 0, 0.5, 0.8802], ["Ga", "1b", 0.5, 0.5, 0], ["Ga", "2g", 0, 0.5, 0.6267]], "relaxed_in": "r²SCAN", "starting_structure": "a calculated one from the Alexandria database"}, "ground_state": {"method": "r²SCAN", "program": "our DFT code", "energy_above_hull_meV_per_atom": 63, "magnetic_order": "none"}, "run_times": {"this_property": ["Our DFT code, r²SCAN single point with Bader charges (10 atoms, 384 k-points): 32 s on 4 vCPUs (AMD EPYC)."]}}